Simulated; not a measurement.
{"formula": "Nd2MoO6", "space_group": "I4_1/acd", "property": "band gap", "method": {"name": "HSE06, without phonons or spin–orbit coupling", "program": "our DFT code", "known_error": "In our tests on 25 oxides of early transition metals to which it gave 2 to 4 eV, HSE06 missed the measured gap, mostly an edge of absorption, by 0.4 eV on average, and was usually too wide."}, "notes": ["HSE06's band edges were sought on its k-mesh, at points where the ground state's bands lie at or near their edges, and where its own levels pointed to a narrower gap. So a place that symmetry doesn't fix is usually taken from those bands, and is only rough.", "Real 4f levels can lie within the gap, and absorb light below it.", "Coordinates of k are in the reciprocal axes of the conventional cell.", "The remaining notes are on the crystal's structure and ground state.", "Nd is calculated as trivalent, with its 4f electrons held in the core, so their moment and levels are left out. Its PAW file is pslibrary's, regenerated with an added f projector that was set by agreement with VASP."], "structure": {"origin_choice": 2, "cell": {"a": 5.693, "c": 31.704}, "sites": [["Nd", "16d", 0, 0.25, 0.0381], ["Mo", "8a", 0, 0.25, 0.375], ["O", "16e", 0.2439, 0, 0.25], ["O", "32g", 0.1688, 0.0783, 0.8391]], "relaxed_in": "r²SCAN", "starting_structure": "a calculated one from the Materials Project"}, "values": {"band_gap_eV": 3.85, "gap_type": "indirect", "valence_top_at": "near k = (0.47, 0, 1)", "conduction_bottom_at": "Γ", "least_direct_gap_eV": 3.98, "least_direct_gap_at": "Γ"}, "ground_state": {"method": "r²SCAN", "program": "our DFT code", "energy_above_hull_meV_per_atom": 0, "band_gap_eV": 2.9, "magnetic_order_without_4f_moments": "none"}, "run_times": {"this_property": ["Our DFT code, HSE06 single point with band energies (36 atoms, 25 k-points, bands at 6 k-points): 10 min on 16 vCPUs (AMD EPYC)."]}}